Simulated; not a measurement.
{"formula": "KOH·H2O", "space_group": "P2_1/c", "property": "lattice thermal conductivity", "of": {"temperature_K": 300}, "method": {"name": "the phonons' Boltzmann equation with three-phonon, four-phonon and isotope scattering, and wave-like tunnelling between branches, on forces from r²SCAN", "program": "The DFT code, phono3py 4.13 and FourPhonon 1.3, with our own scripts for the force constants", "known_error": "In our tests near 300 K, some in PBEsol, crystals that were too anharmonic for this method or had imaginary modes came out at 0.3 to 4 times the measured value."}, "notes": ["The crystal is taken as perfectly ordered, and any mixing of its elements on one kind of site, as in a solid solution, would usually lower the conductivity, and greatly if their masses differ widely.", "An element's sites are numbered in the order in which the structure lists them.", "Wavevectors q are in the reciprocal axes of the conventional cell.", "The remaining notes are on the crystal's structure and ground state.", "The gap in r²SCAN is typically 20 to 30% too narrow, by our tests."], "caution": "Some of these results are doubtful; see the notes after them.", "values": {"conductivity_W_per_m_K": null}, "structure": {"cell": {"a": 5.817, "b": 5.734, "c": 7.827, "beta": 109.53}, "sites": [["K", "4e", 0.2031, 0.2448, 0.4248], ["O", "4e", 0.1552, 0.7438, 0.4142], ["O", "4e", 0.4448, 0.6368, 0.7372], ["H", "4e", 0.269, 0.701, 0.5399], ["H", "4e", 0.2685, 0.7089, 0.8462], ["H", "4e", 0.488, 0.0271, 0.2469]], "relaxed_in": "r²SCAN", "starting_structure": "a calculated one from the Materials Project"}, "ground_state": {"method": "r²SCAN", "program": "dft", "energy_above_hull_meV_per_atom": 0, "magnetic_order": "none"}, "notes_on_the_results": {"notes": ["The conductivity isn't settled, since the calculation gives its phonons a mean width of 13.0% of their frequencies, which is too wide for the method, whose limit is 8%. That width may be the method's error, since the crystal has stiff bonds, with phonons up to 3679 cm⁻¹, and where such bonds swing, as in a molecular ion, this method can overstate four-phonon scattering. Without four-phonon scattering, whose calculated rates are unsure once they are so high, the mean width would be 4.2%. The fitted force constants give no imaginary phonon.", "The solution itself came to 2.45 W/(m K), as a mean over directions. That and the figures below may be far off, and count as no values. In our tests, crystals that were too anharmonic mostly came out at 0.4 to 0.9 times their measured conductivities, but CuI at 4 times. The force constants were fitted to the forces in 70 randomly displaced supercells, with Born charges found by perturbation theory with r²SCAN.", "By direction, the solution came to 2.04 W/(m K) along a, 2.72 along b and 2.51 along c, and its principal values are 2.03, 2.61 and 2.72. The lowest lies 5° from a.", "The heat capacity is 2.17 MJ/(m³ K). In displacements as large as classical thermal motion's, the cubic forces are 25% of the harmonic ones. The strongest bonds set that figure, which says little of a loosely held atom. Over all the modes, most of which carry little heat, the phonons' widths are on average 13.0% of their frequencies, and would be 4.2% without four-phonon scattering. Four-phonon collisions make 29% of the scattering of those that carry the heat.", "Half of the heat is carried by phonons below 55 cm⁻¹, and nine tenths below 136, in a spectrum that reaches 3679 and whose widest gap runs from 1731 to 2627. Half is carried by free paths of over 5.0 nm, in modes that hold 2.1% of the heat capacity. Half is carried by phonons that are faster than 2.1 km/s, and half by those that live longer than 1.9 ps. These medians follow whichever modes still carry the heat, so more scattering can raise them.", "By frequency, in steps of 25 cm⁻¹ from zero, the shares of the heat are 13, 29, 25, 13, 7, 3, 1, 1, 1 and 0%, with 5% above 250. By branch, counted from the lowest at each wavevector, the first 6 carry 30, 22, 16, 4, 3 and 3%, and the other 66 together 23%.", "These are the 8 modes with the largest shares of the heat on this mesh of 245 wavevectors, each with its number of equivalent wavevectors, its frequency, speed and lifetime, and their joint share: branch 2 at q = (0, 1/7, 0), ×2, 18 cm⁻¹, 2.1 km/s, 27 ps, 2.6%; branch 2 at q = (1/7, 0, −1/5), ×2, 23 cm⁻¹, 3.0 km/s, 12 ps, 2.5%; branch 1 at q = (1/7, 1/7, −1/5), ×4, 27 cm⁻¹, 2.8 km/s, 7.0 ps, 2.1%; branch 1 at q = (1/7, 0, 0), ×2, 18 cm⁻¹, 2.1 km/s, 21 ps, 2.0%; branch 1 at q = (0, 1/7, 0), ×2, 14 cm⁻¹, 1.8 km/s, 30 ps, 2.0%; branch 3 at q = (1/7, 0, 0), ×2, 39 cm⁻¹, 4.3 km/s, 4.8 ps, 2.0%; branch 3 at q = (0, 1/7, 1/5), ×4, 52 cm⁻¹, 3.8 km/s, 3.0 ps, 1.7%; branch 1 at q = (0, 0, 1/5), ×2, 16 cm⁻¹, 1.8 km/s, 21 ps, 1.6%. The modes nearest Γ also stand for the longer waves that the mesh misses, so their shares, and those of the lowest frequencies, depend on the mesh. The four-phonon rates are sampled at random, so the lifetime and share of a mode that is scattered mostly that way can be far off.", "It would be 24% higher without four-phonon scattering, the same with one isotope of each element, and the same by relaxation times. Tunnelling between modes gives 55% of it, or 1.3 W/(m K), which is left out of the shares of the heat above. Our own correction for the longest sound waves, which phono3py's mesh samples poorly, gives 6% of the conductivity. In grains of 100 nm, whose walls scatter every phonon, it is 2.35 W/(m K), or 96% as much. That includes 1.3 W/(m K) of tunnelling, which was calculated again with the walls' scattering added to the modes' widths. Of the heat in those grains, tunnelling aside, half is carried below 59 cm⁻¹ and nine tenths below 145, and the lowest three branches carry 64%. With tunnelling, the conductivity within such a grain is 1.94 W/(m K) along a, 2.61 along b and 2.40 along c. Tunnelling isn't calculated again for the mean values without four-phonon scattering and with one isotope of each element, but is held at 1.3 W/(m K).", "By the fitted force constants, the lowest optical mode at Γ is 62 cm⁻¹, with 56% of its kinetic energy on K and 41% on O (23% on O1 and 18% on O2); and the lowest mode of the waves that double the cell, at q = (0, 0, 1/2), is 40 cm⁻¹, moving the atoms mostly along b, with 54% of its kinetic energy on K and 42% on O (23% on O1 and 20% on O2). Under 40 cm⁻¹ the fit can be off by tens of cm⁻¹, and can hide a weak instability. A mode can be low because its atoms are heavy, so these shares needn't show which atom is held most loosely.", "At 300 K its phonons are strongly damped. Heat then also shifts their frequencies, which is left out, and can change the value by a third or more. The widths and the four-phonon share may be too high, and the conductivity too low, since the crystal has stiff bonds, with phonons up to 3679 cm⁻¹, and where such bonds swing, as in a molecular ion, this method can overstate four-phonon scattering. Hydrogen's zero-point motion is large, and its effect on the force constants is left out. In our test, r²SCAN gave LiH 1.5 times its measured conductivity, and NaH 3 times a pressed pellet's.", "A separate calculation of its harmonic spectrum, by frozen waves, found no imaginary mode at its own wavevectors."]}, "run_times": {"this_property": ["Drawing of randomly displaced supercells: 2 s on 4 vCPUs (AMD EPYC).", "r²SCAN single point, 74 runs: from 4 s (96 atoms, 4 k-points) to 14 s (120 atoms, 9 k-points) on 16 vCPUs (AMD EPYC), summing to 11 min.", "r²SCAN DFPT permittivity and Born charges with their ground state (24 atoms, 36 k-points, further k-points of its own for the field's response): 14 s on 16 vCPUs (AMD EPYC).", "phono3py and FourPhonon, phonon Boltzmann transport with three-phonon scattering and randomly sampled four-phonon processes, after a fit of force constants to given forces (24 atoms, 245 three-phonon q-points): 6.5 min on 16 vCPUs (AMD EPYC).", "Together these used 4.8 vCPU-hours."]}}